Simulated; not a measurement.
{"formula": "Sr3TiTa4O15", "space_group": "Pc", "property": "Bader charges", "method": {"name": "r²SCAN, with Bader's analysis of the density", "program": "our DFT code", "known_error": "In our tests on over 100 crystals, our DFT code's and VASP's mean charges of an element differed by 0.01 e in the median, and by about 0.3 e at most, in perchlorates, where our DFT code's match a calculation with all the electrons."}, "notes": ["Sites are numbered by element in the order of the structure's list, and are given only where an element's atoms differ by 0.05 e or more.", "A Bader charge is not an oxidation state: in a salt it's usually smaller, and in an alloy it also counts how the atoms share the space.", "Our own script averages the atoms' charges, and gives any maximum of the density on a bond between two like atoms of a non-metal or metalloid to those atoms.", "The values leave out spin–orbit coupling.", "The remaining notes are on the crystal's structure and ground state.", "The gap in r²SCAN is typically 20 to 30% too narrow, by our tests."], "caution": "The crystal's structure or ground state is in some doubt; see the notes after the results.", "values": {"mean_charges_e": {"Sr": 1.67, "Ti": 2.34, "Ta": 3.05, "O": -1.3}, "charges_of_unlike_sites_e": {"O1": -1.28, "O2": -1.32, "O3": -1.29, "O4": -1.31, "O5": -1.27, "O6": -1.31, "O7": -1.33, "O8": -1.33, "O9": -1.3, "O10": -1.31, "O11": -1.33, "O12": -1.3, "O13": -1.27, "O14": -1.33, "O15": -1.28}, "mean_basin_volumes_Å3": {"Sr": 16.9, "Ti": 6.8, "Ta": 9.0, "O": 14.2}}, "structure": {"cell": {"a": 3.917, "b": 12.502, "c": 12.494, "beta": 89.86}, "sites": [["Sr", "2a", 0, 0.035, 0], ["Sr", "2a", 0.0027, 0.2489, 0.3669], ["Sr", "2a", 0.9993, 0.3789, 0.6578], ["Ti", "2a", 0.4829, 0.175, 0.5709], ["Ta", "2a", 0.4968, 0.2454, 0.8636], ["Ta", "2a", 0.5064, 0.3307, 0.1503], ["Ta", "2a", 0.5058, 0.4637, 0.4372], ["Ta", "2a", 0.5071, 0.0403, 0.2763], ["O", "2a", 0.0053, 0.2447, 0.8669], ["O", "2a", 0.008, 0.0437, 0.2954], ["O", "2a", 0.0071, 0.3307, 0.1691], ["O", "2a", 0.0073, 0.451, 0.4543], ["O", "2a", 0.0135, 0.1729, 0.5702], ["O", "2a", 0.5087, 0.0219, 0.6379], ["O", "2a", 0.5118, 0.1102, 0.4341], ["O", "2a", 0.507, 0.4746, 0.0917], ["O", "2a", 0.507, 0.3831, 0.3078], ["O", "2a", 0.5086, 0.2525, 0.7098], ["O", "2a", 0.5063, 0.0885, 0.8727], ["O", "2a", 0.5073, 0.187, 0.2337], ["O", "2a", 0.5084, 0.2464, 1.025], ["O", "2a", 0.5096, 0.3172, 0.5126], ["O", "2a", 0.5093, 0.4053, 0.8608]], "relaxed_in": "r²SCAN", "starting_structure": "a calculated one from the Materials Project"}, "ground_state": {"method": "r²SCAN", "program": "our DFT code", "energy_above_hull_meV_per_atom": 34, "magnetic_order": "none"}, "notes_on_the_results": {"notes": ["The remaining notes are on the crystal's structure and ground state.", "The crystal's relaxation moved far from the starting structure."]}, "run_times": {"this_property": ["Our DFT code, r²SCAN single point with Bader charges (46 atoms, 84 k-points): 85 s on 16 vCPUs (Intel Xeon)."]}}